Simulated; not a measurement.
{"film": "amorphous InGaZnO₄ (cooled at 270 K/ps)", "defect": "an oxygen vacancy", "method": "Plane-wave PAW DFT in VASP 6.6.1, with the potentials In_d, Ga_d_GW, Zn, O and H, at 450 eV, in a periodic amorphous cell of about 72 metal atoms, made self-consistent at the one k-point (¼, ¼, ¼). Each run begins with a rough one in PBEsol, which in a charged cell gives a BRMIX warning, as it starts from neutral atoms. Every run is a single point at a structure that r²SCAN relaxed in our DFT code, in a cell that a learned potential had quenched. A defect's structure is a minimum from a search about one site. It needn't be the lowest there, nor its charge the stable one. The cell has one defect for about 100 O, and a uniform background cancels any charge. Its O are matched to the perfect film's by the least movement, which also names any vacant site, and a distance from the defect is from the nearest of that site and its H. The O K edge is the absorption of X-rays by one O's 1s electron, in the dipole approximation, as the mean of three polarisations. The cell is made self-consistent, without spin, with a whole 1s electron or half of one taken from that O and from the cell, in the meta-GGA r²SCAN or LAK. With that density held, the empty levels are found at four special k-points. A line's energy is its level, plus the cost in total energy of the whole hole in the same functional, plus one constant for each method, which puts crystalline ZnO's highest peak at 537.6 eV, the median of seven published spectra, which span 1.1 eV. Lines are Gaussians, 1 eV wide at half height, and there are no vibrations or excitations of a second electron. Everything is for 528 to 548 eV. The edge is where the cross-section first reaches 0.25 Mb, the mean energy is weighted by it, and a peak is a maximum that stands out by 3% of the highest. An initial-state shift is the depth of r²SCAN's 1s level with no hole, less the mean in the perfect cell. For that, the levels of the half of the atoms that lie furthest from the defect are aligned with the perfect cell's. The O is the hydroxyl's, or at a vacancy the one within 4 Å whose level the vacancy changes most, up or down. It's compared with the O at the same site of the perfect film. A film's spectrum would be the mean over all its O. In, Ga and Zn count as bonded to O within 2.65, 2.35 and 2.5 Å, and to H within 2.45, 2.2 and 2.25, and H to O within 1.3.", "film's_making": "The film is modelled by 8 cubic, periodic and stoichiometric cells of 168 atoms, with no surface and no hydrogen of their own. A learned potential cooled each from a melt, at 270 K/ps from 1,900 to 700 K, at no pressure. r²SCAN relaxed the cells to zero pressure, though a cube keeps a shear stress of about 1 GPa, and aged them: it put a vacancy (neutral, and +2) or a proton at each O, or a hydride beside each metal atom, relaxed, undid that and relaxed again, and kept any form that was over 0.04 eV lower with no O–O or metal–metal bond. A wider search can still find lower ones. A sputtered or ALD film isn't made so, and its structure may differ.", "known_errors": "At three sites in r²SCAN with a whole hole, a 3×3×3 mesh in place of the four k-points changed the cross-section by 1% on average, and moved the edge and peaks by at most 0.1 eV, though a faint peak can come or go. No larger cell was tried, and no second code has repeated a spectrum.", "lab_check": "Six measured peaks of crystalline β-Ga₂O₃, In₂O₃ and Mg(OH)₂ were compared with our nearest ones. On the scale that we had fixed beforehand, from the highest peaks of ZnO and MgO, r²SCAN's with a whole hole were 1.0 eV off on average, or 30% of the peaks' spacing, which misses our bar of 15%. That matched different peaks of MgO, so after seeing the spectra we set the scale here on ZnO alone. On it the miss is 0.5 eV (15%) with a whole hole in either functional, which is no fresh test. Half a hole does as well on the oxides, but gives no separate first peak in the hydroxide. The heights weren't checked, and we found no measured spectrum of a film like these or of a defect.", "series": "O K edges: oxygen vacancies in amorphous InGaZnO₄ (cooled at 270 K/ps)", "cell": {"name": "cell 5, site 122", "atoms_with_no_defect": "In24 Ga24 Zn24 O96", "side_Å": 12.91, "film's_density_g/cm³": 5.75}, "charge": "0", "metals_about_the_vacant_site_in_the_perfect_film": "InGa2Zn", "atoms_within_4_Å_of_the_defect_or_described_below,_by_their_numbers_in_this_cell,_xyz_in_Å": "the vacant site: 0.00 0.00 0.00; In 0: -0.83 -0.68 -0.62; Ga 31: 1.49 -0.33 0.80; O 88: -0.36 0.98 -1.99; Ga 27: -0.21 2.23 -0.69; O 133: -0.62 2.24 1.13; Zn 61: -1.19 0.59 2.22; O 148: 0.47 -0.40 2.53; O 106: -2.77 0.12 -0.82; O 130: -0.30 -2.58 -1.29; O 150: 2.37 1.18 1.39; O 107: 2.87 -0.07 -0.90; O 131: -2.28 -1.07 1.69; O 153: 2.15 -2.17 1.11; O 138: 1.26 3.26 -0.61; In 20: 1.42 -3.32 -0.53; O 72: 1.50 -0.60 -3.43; In 18: 1.53 3.16 1.47; Ga 30: 0.54 1.31 -3.55; Zn 53: 0.96 -2.55 2.75; O 82: -1.68 3.34 -1.18; Zn 50: -3.82 -0.89 0.40; Ga 37: 2.95 -1.06 -2.42", "about_this_form": ["The perfect film here is a lower form of the cell, to which the search for this defect led."], "O": "atom 133", "is": "the most changed O within 4 Å", "neighbours_(and_how_many_O_each_metal_has)": "Ga at 1.86 Å (4 O), Zn at 2.05 Å (4 O), In at 2.18 Å (6 O), In at 2.36 Å (6 O)", "from_the_defect_Å": 2.58, "in_the_perfect_film": "Ga at 1.93 Å (5 O), Zn at 2.03 Å (5 O), In at 2.12 Å (6 O), In at 2.28 Å (6 O)", "moved_from_there_Å": 0.12, "initial-state_shift_in_r²SCAN_eV": 0.64, "of_which_the_change_from_the_perfect_film_eV": 0.61, "absorption_in_the_perfect_film": {"cross-section_in_Mb_at_every_0.5_eV_from_528_eV": {"r²SCAN, whole hole": "0.00 0.00 0.00 0.00 0.00 0.01 0.03 0.08 0.17 0.32 0.53 0.87 1.30 1.35 1.07 0.73 0.58 0.59 0.61 0.63 0.61 0.59 0.67 0.74 0.73 0.69 0.66 0.62 0.57 0.54 0.49 0.39 0.30 0.26 0.25 0.26 0.29 0.28 0.27 0.32 0.36", "r²SCAN, half a hole": "0.00 0.00 0.00 0.00 0.01 0.03 0.06 0.12 0.21 0.32 0.46 0.79 1.19 1.39 1.18 0.87 0.73 0.73 0.75 0.74 0.69 0.73 0.82 0.86 0.86 0.84 0.83 0.80 0.78 0.75 0.64 0.48 0.38 0.33 0.33 0.35 0.34 0.31 0.33 0.38 0.40", "LAK, whole hole": "0.00 0.00 0.00 0.00 0.00 0.01 0.03 0.09 0.17 0.32 0.53 0.89 1.31 1.35 1.04 0.70 0.54 0.55 0.58 0.61 0.59 0.57 0.64 0.70 0.69 0.66 0.63 0.60 0.55 0.52 0.49 0.41 0.32 0.26 0.24 0.26 0.28 0.28 0.27 0.32 0.36"}, "peaks_in_eV_(and_Mb)": {"r²SCAN, whole hole": "534.3 (1.39), 539.6 (0.75)", "r²SCAN, half a hole": "534.5 (1.39), 539.8 (0.86)", "LAK, whole hole": "534.3 (1.39), 537.6 (0.61), 539.6 (0.70)"}, "edge_eV": {"r²SCAN, whole hole": 532.28, "r²SCAN, half a hole": 532.17, "LAK, whole hole": 532.29}, "mean_energy_eV": {"r²SCAN, whole hole": 538.54, "r²SCAN, half a hole": 538.83, "LAK, whole hole": 538.53}}, "absorption_with_the_defect": {"cross-section_in_Mb_at_every_0.5_eV_from_528_eV": {"r²SCAN, whole hole": "0.00 0.00 0.00 0.00 0.00 0.00 0.02 0.08 0.20 0.39 0.68 1.04 1.37 1.28 0.94 0.68 0.59 0.68 0.78 0.74 0.64 0.58 0.56 0.65 0.72 0.63 0.51 0.42 0.36 0.37 0.37 0.37 0.38 0.38 0.34 0.29 0.30 0.31 0.28 0.27 0.28", "r²SCAN, half a hole": "0.00 0.00 0.00 0.00 0.00 0.02 0.06 0.13 0.25 0.39 0.56 0.95 1.47 1.46 1.03 0.73 0.72 0.85 0.93 0.88 0.76 0.68 0.75 0.89 0.90 0.78 0.64 0.53 0.51 0.49 0.46 0.47 0.47 0.43 0.37 0.36 0.37 0.33 0.30 0.30 0.34", "LAK, whole hole": "0.00 0.00 0.00 0.00 0.00 0.00 0.03 0.09 0.20 0.39 0.67 1.04 1.36 1.26 0.92 0.67 0.57 0.64 0.73 0.72 0.63 0.56 0.52 0.60 0.67 0.61 0.50 0.41 0.35 0.35 0.36 0.37 0.38 0.38 0.33 0.29 0.29 0.30 0.28 0.26 0.28"}, "peaks_in_eV_(and_Mb)": {"r²SCAN, whole hole": "534.1 (1.39), 537.1 (0.78), 539.9 (0.72)", "r²SCAN, half a hole": "534.2 (1.56), 537.1 (0.93), 539.7 (0.92)", "LAK, whole hole": "534.1 (1.38), 537.2 (0.74), 540.0 (0.67)"}, "edge_eV": {"r²SCAN, whole hole": 532.16, "r²SCAN, half a hole": 532.02, "LAK, whole hole": 532.16}, "mean_energy_eV": {"r²SCAN, whole hole": 538.31, "r²SCAN, half a hole": 538.51, "LAK, whole hole": 538.3}}, "change_from_the_perfect_film_eV": {"edge": {"r²SCAN, whole hole": -0.12, "r²SCAN, half a hole": -0.15, "LAK, whole hole": -0.13}, "mean energy": {"r²SCAN, whole hole": -0.23, "r²SCAN, half a hole": -0.32, "LAK, whole hole": -0.23}}, "run_times": ["r²SCAN ground state, with core levels and field gradients, in VASP, 2 runs (167 to 168 atoms): 845 to 920 s each on 16 vCPUs (AMD EPYC).", "r²SCAN single point with a core hole, and its absorption at that density, in VASP, 2 runs (167 to 168 atoms): 2,092 to 2,291 s each on 16 vCPUs (AMD EPYC, Intel Xeon).", "r²SCAN single point with half a core hole, and its absorption at that density, in VASP, 2 runs (167 to 168 atoms): 2,160 to 2,233 s each on 16 vCPUs (AMD EPYC, Intel Xeon).", "LAK single point with a core hole, and its absorption at that density, in VASP, 2 runs (167 to 168 atoms): 2,314 to 3,390 s each on 16 vCPUs (AMD EPYC).", "LAK ground state, with core levels and field gradients, in VASP, 2 runs (167 to 168 atoms): 903 to 1,063 s each on 16 vCPUs (AMD EPYC)."]}